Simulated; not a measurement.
{"material": "P6₃/mmc Ti₃AlC₂(0001) on P6₃/mmc V₂AlC(0001)", "family": "joints between two conductors", "design": {"substrate": "V2AlC", "film": "Ti3AlC2", "fit": 1}, "method": "One abrupt interface between two stoichiometric slabs in vacuum, at 0 K, with the film strained to the substrate. Indices are on the axes of each space group's standard setting. Each crystal was relaxed beforehand in r²SCAN+rVV10 in VASP. The learned potential PET-MAD ranked its faces and endings, and with D3 chose the arrangement, and but for magnetic metals and some other magnets set the film's thinning and inner displacements and each slab's far face, which DFT holds as they are. r²SCAN+rVV10 in our DFT code (PAW, 480 eV, dipole correction) relaxed up to 6 Å on each side of the interface, and the same atoms of each slab alone, for up to three pairs of endings. The values are those of the pair with the highest work of separation less the cost of its two cuts, which is the potential's less what the bare slabs gain in DFT.", "check_against_measurements": {"summary": "The works were compared with published values for 30 pairs. The 6 pairs of solid elements, whose values rest on estimated surface energies, were 0.27 J/m² off (root mean square), but the 24 of a metal on a carbide, nitride or boride, mostly measured as liquid drops and then raised by 28% (the median by which the solid metals' calculated surface energies exceed their liquids' measured surface tensions), were 1.3 J/m² too high on average, and their differences hardly beat predicting none (1.15 against 1.26 J/m²). The work functions of 41 faces, nearly all of elements, were 0.31 eV off, and 0.11 eV too low on average. Works between other compounds, and the distance, are unchecked. About a fifth of the library was added after this comparison: most of its magnets, ordered alloys and semimetals, every crystal of over 24 atoms, and those with Pr, Nd or a noble gas.", "properties": {"work of separation": {"bar": "missed, with an error in a change of 1.18 J/m², against a bar of 0.45 and 1.44 for predicting no change", "least_change_taken_as_resolved": "1.45 J/m²"}, "contact potential": {"bar": "missed, with an error in a change of 0.41 eV, against a bar of 0.30 and 0.82 for predicting no change", "least_change_taken_as_resolved": "0.45 eV"}}}, "warnings": ["Nothing tests how far the two crystals would react in time, or whether this interface could be grown. Other faces, endings or oxygen contents can give very different values."], "substrate": {"formula": "V2AlC", "space_group": "P6_3/mmc", "lattice_lengths_A": [2.88, 2.88, 13.097], "face": "(0001)", "cells_in_the_ending": 1, "outer_planes_before_relaxing": "V, C at 1.1 Å, V at 2.3 Å", "on_the_relaxed_bare_face": "each element's outermost atom lies at a depth of 0.0 Å for V, 1.0 Å for C and 4.4 Å for Al", "bare_work_function_eV": 4.9}, "film": {"formula": "Ti3AlC2", "space_group": "P6_3/mmc", "lattice_lengths_A": [3.067, 3.067, 18.604], "face": "(0001)", "cells_in_the_ending": 1, "outer_planes_before_relaxing": "Ti, C at 1.1 Å, Ti at 2.4 Å", "on_the_relaxed_bare_face": "each element's outermost atom lies at a depth of 0.0 Å for Ti, 1.1 Å for C and 7.1 Å for Al", "note": "The lattice lengths are the unstrained crystal's, and the bare levels the strained film's.", "bare_work_function_eV": 4.86}, "fit": "12 cells of Ti₃AlC₂(0001) on 13 of V₂AlC(0001), with [01-10] along [7-5-20], in 93.4 Å² and 248 atoms; the film is strained by −2.3% and −2.3% in the plane and +1.3% along its normal", "values": {"work_of_separation_J_per_m2": 4.79, "shortest_distance_across_A": 2.56, "contact_potential_eV": -0.04}, "standard_errors": {}, "definitions": {"work_of_separation_J_per_m2": "The energy to part the interface into two relaxed slabs, with the film still strained.", "shortest_distance_across_A": "The shortest distance between an atom of the substrate and one of the film.", "contact_potential_eV": "The film's work function less the substrate's, on the bare faces that join."}, "search": ["the learned potential PET-MAD, with D3's dispersion, relaxed 64 placings of 4 pairs of endings, and has a work of separation of 5.47 J/m² for this one", "V₂AlC ends, before relaxing and in one cell of its face, in V, C at 1.1 Å, V at 2.3 Å", "Ti₃AlC₂ ends, before relaxing and in one cell of its face, in Ti, C at 1.1 Å, Ti at 2.4 Å"], "other_endings": ["in the same DFT with Ti₃AlC₂ ending in Al, Ti at 2.3 Å, which ranks 0.59 J/m² behind: contact potential −0.56 eV and work of separation 4.24 J/m², with a bare work function of 4.35 eV for Ti₃AlC₂ and Al–V nearest across (its joined cell's furthest atom, of Al, moved 0.94 Å)", "in the same DFT with V₂AlC ending in Al, V at 2.1 Å, which ranks 0.81 J/m² behind: contact potential +0.61 eV and work of separation 4.01 J/m², with a bare work function of 4.25 eV for V₂AlC and Ti–Al nearest across (its joined cell's furthest atom, of Al, moved 0.34 Å)"], "bonding": "shortest distance across 2.56 Å (Ti–V, the film's atom first); contacts within 1.17 times their covalent radii and 0.7 Å of both atoms' shortest: Ti–V 30.0 per nm² at 2.56–3.29 Å", "structure": {"cell_A": [[-2.88, 9.976, 0.0], [-7.199, -7.482, 0.0], [0.0, 0.0, 43.2]], "symbols": "Al V C V Al V C V Al V C V Al V C V Al V C V Al V C V Al V C V Al V C V Al V C V Al V C V Al V C V Al V C V Al V C V Al V C V Al V C V Al V C V Al V C V Al V C V Al V C V Al V C V Al V C V Al V C V Al V C V Al V C V Al V C V Al V C V Al Ti C Ti C Ti Al Ti C Ti C Ti Al Ti C Ti C Ti Al Ti C Ti C Ti Al Ti C Ti C Ti Al Ti C Ti C Ti Al Ti C Ti C Ti Al Ti C Ti C Ti Al Ti C Ti C Ti Al Ti C Ti C Ti Al Ti C Ti C Ti Al Ti C Ti C Ti Al Ti C Ti C Ti Al Ti C Ti C Ti Al Ti C Ti C Ti Al Ti C Ti C Ti Al Ti C Ti C Ti Al Ti C Ti C Ti Al Ti C Ti C Ti Al Ti C Ti C Ti Al Ti C Ti C Ti Al Ti C Ti C Ti Al Ti C Ti C Ti Al Ti C Ti C Ti", "substrate_atoms": 104, "positions_from_the_learned_potential_A": [[-5.76, -3.32, 6.63], [-4.32, -4.15, 8.83], [-5.76, -4.98, 9.96], [-5.76, -3.32, 11.09], [-4.32, -4.16, 13.24], [-5.77, -3.32, 15.39], [-5.81, -4.99, 16.51], [-4.41, -4.17, 17.61], [-7.2, -0.83, 6.63], [-5.76, -1.66, 8.83], [-7.2, -2.49, 9.96], [-7.2, -0.83, 11.09], [-5.76, -1.66, 13.24], [-7.19, -0.82, 15.39], [-7.19, -2.46, 16.53], [-5.73, -1.58, 17.6], [-8.64, 1.67, 6.63], [-7.2, 0.83, 8.83], [-8.64, 0.0, 9.96], [-8.64, 1.67, 11.09], [-7.2, 0.83, 13.24], [-8.64, 1.66, 15.39], [-8.61, 0.01, 16.51], [-7.16, 0.88, 17.64], [-4.32, -0.83, 6.63], [-2.88, -1.66, 8.83], [-4.32, -2.49, 9.96], [-4.32, -0.83, 11.09], [-2.88, -1.66, 13.24], [-4.3, -0.84, 15.39], [-4.33, -2.5, 16.53], [-2.84, -1.76, 17.61], [-5.76, 1.67, 6.63], [-4.32, 0.83, 8.83], [-5.76, 0.0, 9.96], [-5.76, 1.67, 11.09], [-4.32, 0.83, 13.24], [-5.75, 1.68, 15.4], [-5.73, 0.04, 16.51], [-4.24, 0.84, 17.63], [-7.2, 4.16, 6.63], [-5.76, 3.33, 8.83], [-7.2, 2.5, 9.96], [-7.2, 4.16, 11.09], [-5.76, 3.33, 13.24], [-7.21, 4.16, 15.4], [-7.21, 2.52, 16.5], [-5.78, 3.33, 17.67], [-2.88, 1.67, 6.63], [-1.44, 0.83, 8.83], [-2.88, 0.0, 9.96], [-2.88, 1.67, 11.09], [-1.44, 0.83, 13.24], [-2.87, 1.65, 15.41], [-2.85, -0.05, 16.53], [-1.41, 0.79, 17.67], [-4.32, 4.16, 6.63], [-2.88, 3.33, 8.83], [-4.32, 2.5, 9.96], [-4.32, 4.16, 11.09], [-2.88, 3.33, 13.24], [-4.33, 4.15, 15.41], [-4.32, 2.5, 16.54], [-2.87, 3.32, 17.66], [-5.76, 6.65, 6.63], [-4.32, 5.82, 8.83], [-5.76, 4.99, 9.96], [-5.76, 6.65, 11.09], [-4.32, 5.82, 13.24], [-5.77, 6.64, 15.39], [-5.8, 4.99, 16.53], [-4.34, 5.75, 17.64], [-7.2, -5.81, 6.63], [-8.64, 3.33, 8.83], [-7.2, -7.48, 9.96], [-7.2, -5.82, 11.09], [-8.64, 3.33, 13.24], [-7.22, -5.82, 15.4], [-2.88, 9.94, 16.5], [-8.69, 3.32, 17.64], [-1.44, 4.16, 6.63], [-7.2, -4.15, 8.83], [-1.44, 2.5, 9.96], [-1.44, 4.16, 11.09], [-7.2, -4.16, 13.24], [-1.43, 4.16, 15.41], [-1.45, 2.47, 16.54], [-7.26, -4.11, 17.65], [-2.88, 6.65, 6.63], [-8.64, -1.66, 8.83], [-2.88, 4.99, 9.96], [-2.88, 6.65, 11.09], [-8.64, -1.66, 13.24], [-2.87, 6.64, 15.4], [-2.87, 4.99, 16.54], [-8.62, -1.62, 17.66], [-1.44, -0.83, 6.63], [-2.88, 8.31, 8.83], [-4.32, 7.49, 9.96], [-1.44, -0.83, 11.09], [-2.88, 8.31, 13.24], [-1.43, -0.85, 15.4], [-4.3, 7.44, 16.51], [-2.86, 8.26, 17.64], [-3.25, 5.03, 36.57], [-1.57, 4.61, 34.31], [-2.77, 3.37, 33.2], [-3.25, 5.03, 31.9], [-1.57, 4.61, 30.6], [-2.77, 3.37, 29.49], [-3.25, 5.03, 27.2], [-2.77, 3.37, 24.9], [-1.57, 4.61, 23.81], [-3.24, 5.04, 22.49], [-2.77, 3.37, 21.24], [-1.58, 4.57, 20.07], [-6.85, 1.29, 36.57], [-5.17, 0.87, 34.31], [-6.37, -0.38, 33.2], [-6.85, 1.29, 31.9], [-5.17, 0.87, 30.6], [-6.37, -0.37, 29.49], [-6.85, 1.29, 27.2], [-6.37, -0.38, 24.9], [-5.17, 0.87, 23.8], [-6.86, 1.28, 22.48], [-6.39, -0.41, 21.19], [-5.25, 0.87, 20.07], [-3.97, 2.12, 36.57], [-2.29, 1.7, 34.31], [-3.49, 0.46, 33.2], [-3.97, 2.12, 31.9], [-2.29, 1.7, 30.6], [-3.49, 0.46, 29.49], [-3.97, 2.12, 27.2], [-3.49, 0.46, 24.9], [-2.29, 1.7, 23.8], [-3.98, 2.12, 22.49], [-3.52, 0.48, 21.2], [-2.31, 1.74, 20.07], [-1.09, 2.95, 36.57], [-6.61, -4.95, 34.31], [-0.61, 1.29, 33.2], [-1.09, 2.95, 31.9], [-6.61, -4.95, 30.6], [-0.61, 1.29, 29.49], [-1.09, 2.95, 27.2], [-0.61, 1.29, 24.9], [-6.6, -4.95, 23.8], [-1.08, 2.94, 22.49], [-0.62, 1.29, 21.2], [-6.57, -5.01, 20.07], [-7.56, -1.62, 36.57], [-5.89, -2.04, 34.31], [-7.09, -3.28, 33.2], [-7.57, -1.62, 31.9], [-5.89, -2.04, 30.6], [-7.09, -3.28, 29.49], [-7.57, -1.62, 27.2], [-7.09, -3.29, 24.9], [-5.89, -2.04, 23.8], [-7.57, -1.63, 22.49], [-7.09, -3.33, 21.21], [-5.92, -2.12, 20.1], [-4.69, -0.79, 36.57], [-3.01, -1.21, 34.31], [-4.21, -2.45, 33.2], [-4.69, -0.79, 31.9], [-3.01, -1.2, 30.6], [-4.21, -2.45, 29.49], [-4.69, -0.79, 27.2], [-4.21, -2.45, 24.9], [-3.01, -1.2, 23.8], [-4.7, -0.79, 22.49], [-4.2, -2.45, 21.18], [-3.03, -1.12, 20.09], [-1.81, 0.04, 36.57], [-3.01, 9.6, 34.31], [-4.21, 8.35, 33.2], [-1.81, 0.04, 31.9], [-3.01, 9.6, 30.6], [-4.21, 8.36, 29.49], [-1.81, 0.04, 27.2], [-4.21, 8.35, 24.9], [-3.01, 9.6, 23.8], [-1.81, 0.05, 22.48], [-4.21, 8.39, 21.19], [-3.0, 9.64, 20.05], [-5.41, -3.7, 36.57], [-6.61, 5.86, 34.31], [-7.81, 4.61, 33.2], [-5.41, -3.7, 31.9], [-6.61, 5.86, 30.6], [-7.81, 4.62, 29.49], [-5.41, -3.7, 27.2], [-7.81, 4.61, 24.9], [-6.6, 5.86, 23.8], [-5.39, -3.71, 22.48], [-7.77, 4.61, 21.19], [-6.52, 5.87, 20.09], [-5.41, 7.11, 36.57], [-3.73, 6.69, 34.31], [-4.93, 5.44, 33.2], [-5.41, 7.11, 31.9], [-3.73, 6.69, 30.6], [-4.93, 5.45, 29.49], [-5.41, 7.11, 27.2], [-4.93, 5.44, 24.9], [-3.73, 6.69, 23.8], [-5.4, 7.12, 22.48], [-4.89, 5.46, 21.21], [-3.7, 6.74, 20.06], [-2.53, 7.94, 36.57], [-8.05, 0.04, 34.31], [-2.05, 6.28, 33.2], [-2.53, 7.94, 31.9], [-8.05, 0.04, 30.6], [-2.05, 6.28, 29.49], [-2.53, 7.94, 27.2], [-2.05, 6.27, 24.9], [-8.05, 0.04, 23.8], [-2.53, 7.94, 22.48], [-2.05, 6.26, 21.21], [-8.09, 0.01, 20.06], [-9.0, 3.36, 36.57], [-7.33, 2.95, 34.31], [-8.53, 1.7, 33.2], [-9.01, 3.37, 31.9], [-7.33, 2.95, 30.6], [-8.53, 1.71, 29.49], [-9.01, 3.37, 27.2], [-8.53, 1.7, 24.9], [-7.33, 2.95, 23.8], [-9.0, 3.37, 22.48], [-8.53, 1.7, 21.19], [-7.31, 2.94, 20.05], [-6.13, 4.2, 36.57], [-4.45, 3.78, 34.31], [-5.65, 2.53, 33.2], [-6.13, 4.2, 31.9], [-4.45, 3.78, 30.6], [-5.65, 2.54, 29.49], [-6.13, 4.2, 27.2], [-5.65, 2.53, 24.9], [-4.45, 3.78, 23.81], [-6.12, 4.2, 22.49], [-5.65, 2.54, 21.2], [-4.43, 3.79, 20.06]], "relaxed_positions_A": [[-5.76, -3.32, 6.63], [-4.32, -4.15, 8.83], [-5.76, -4.98, 9.96], [-5.76, -3.32, 11.09], [-4.32, -4.16, 13.24], [-5.77, -3.32, 15.38], [-5.81, -4.98, 16.51], [-4.42, -4.16, 17.61], [-7.2, -0.83, 6.63], [-5.76, -1.66, 8.83], [-7.2, -2.49, 9.96], [-7.2, -0.83, 11.09], [-5.76, -1.66, 13.24], [-7.2, -0.81, 15.39], [-7.2, -2.46, 16.52], [-5.75, -1.6, 17.59], [-8.64, 1.67, 6.63], [-7.2, 0.83, 8.83], [-8.64, 0.0, 9.96], [-8.64, 1.67, 11.09], [-7.2, 0.83, 13.24], [-8.64, 1.67, 15.4], [-8.61, 0.02, 16.52], [-7.15, 0.87, 17.65], [-4.32, -0.83, 6.63], [-2.88, -1.66, 8.83], [-4.32, -2.49, 9.96], [-4.32, -0.83, 11.09], [-2.88, -1.66, 13.24], [-4.31, -0.82, 15.38], [-4.33, -2.5, 16.51], [-2.86, -1.76, 17.6], [-5.76, 1.67, 6.63], [-4.32, 0.83, 8.83], [-5.76, 0.0, 9.96], [-5.76, 1.67, 11.09], [-4.32, 0.83, 13.24], [-5.75, 1.68, 15.4], [-5.73, 0.04, 16.52], [-4.24, 0.85, 17.64], [-7.2, 4.16, 6.63], [-5.76, 3.33, 8.83], [-7.2, 2.5, 9.96], [-7.2, 4.16, 11.09], [-5.76, 3.33, 13.24], [-7.21, 4.16, 15.39], [-7.21, 2.52, 16.53], [-5.77, 3.33, 17.66], [-2.88, 1.67, 6.63], [-1.44, 0.83, 8.83], [-2.88, 0.0, 9.96], [-2.88, 1.67, 11.09], [-1.44, 0.83, 13.24], [-2.87, 1.66, 15.4], [-2.85, -0.04, 16.53], [-1.41, 0.8, 17.65], [-4.32, 4.16, 6.63], [-2.88, 3.33, 8.83], [-4.32, 2.5, 9.96], [-4.32, 4.16, 11.09], [-2.88, 3.33, 13.24], [-4.32, 4.16, 15.4], [-4.31, 2.51, 16.54], [-2.87, 3.33, 17.67], [-5.76, 6.65, 6.63], [-4.32, 5.82, 8.83], [-5.76, 4.99, 9.96], [-5.76, 6.65, 11.09], [-4.32, 5.82, 13.24], [-5.76, 6.64, 15.39], [-5.8, 4.98, 16.53], [-4.34, 5.75, 17.65], [-7.2, -5.81, 6.63], [-8.64, 3.33, 8.83], [-7.2, -7.48, 9.96], [-7.2, -5.82, 11.09], [-8.64, 3.33, 13.24], [-7.21, -5.82, 15.39], [-2.88, 9.95, 16.52], [-8.68, 3.35, 17.65], [-1.44, 4.16, 6.63], [-7.2, -4.15, 8.83], [-1.44, 2.5, 9.96], [-1.44, 4.16, 11.09], [-7.2, -4.16, 13.24], [-1.44, 4.17, 15.4], [-1.45, 2.49, 16.54], [-7.26, -4.11, 17.64], [-2.88, 6.65, 6.63], [-8.64, -1.66, 8.83], [-2.88, 4.99, 9.96], [-2.88, 6.65, 11.09], [-8.64, -1.66, 13.24], [-2.87, 6.65, 15.39], [-2.87, 4.99, 16.55], [-8.64, -1.62, 17.66], [-1.44, -0.83, 6.63], [-2.88, 8.31, 8.83], [-4.32, 7.49, 9.96], [-1.44, -0.83, 11.09], [-2.88, 8.31, 13.24], [-1.43, -0.84, 15.39], [-4.3, 7.44, 16.51], [-2.88, 8.25, 17.65], [-3.24, 5.02, 36.57], [-1.56, 4.6, 34.31], [-2.76, 3.36, 33.19], [-3.24, 5.02, 31.9], [-1.56, 4.61, 30.6], [-2.76, 3.36, 29.49], [-3.24, 5.02, 27.19], [-2.76, 3.36, 24.9], [-1.56, 4.6, 23.8], [-3.24, 5.02, 22.49], [-2.77, 3.36, 21.22], [-1.58, 4.58, 20.08], [-6.84, 1.28, 36.57], [-5.16, 0.86, 34.31], [-6.36, -0.38, 33.19], [-6.84, 1.28, 31.9], [-5.16, 0.87, 30.6], [-6.36, -0.38, 29.49], [-6.84, 1.28, 27.19], [-6.36, -0.38, 24.9], [-5.17, 0.86, 23.8], [-6.85, 1.28, 22.49], [-6.38, -0.4, 21.2], [-5.24, 0.87, 20.09], [-3.96, 2.11, 36.57], [-2.28, 1.7, 34.31], [-3.48, 0.45, 33.19], [-3.96, 2.11, 31.9], [-2.28, 1.7, 30.6], [-3.48, 0.45, 29.49], [-3.96, 2.11, 27.19], [-3.48, 0.45, 24.9], [-2.29, 1.69, 23.8], [-3.97, 2.11, 22.49], [-3.51, 0.47, 21.19], [-2.3, 1.72, 20.08], [-1.08, 2.94, 36.57], [-6.6, -4.96, 34.31], [-0.6, 1.28, 33.19], [-1.08, 2.94, 31.9], [-6.6, -4.95, 30.6], [-0.6, 1.28, 29.49], [-1.08, 2.94, 27.19], [-0.6, 1.28, 24.9], [-6.6, -4.96, 23.8], [-1.08, 2.94, 22.5], [-0.61, 1.28, 21.21], [-6.58, -5.01, 20.08], [-7.56, -1.63, 36.57], [-5.88, -2.05, 34.31], [-7.08, -3.29, 33.19], [-7.56, -1.63, 31.9], [-5.88, -2.04, 30.6], [-7.08, -3.29, 29.49], [-7.56, -1.63, 27.19], [-7.08, -3.29, 24.9], [-5.88, -2.05, 23.79], [-7.57, -1.64, 22.49], [-7.08, -3.32, 21.19], [-5.9, -2.09, 20.11], [-4.68, -0.8, 36.57], [-3.0, -1.21, 34.31], [-4.2, -2.46, 33.19], [-4.68, -0.8, 31.9], [-3.0, -1.21, 30.6], [-4.2, -2.46, 29.49], [-4.68, -0.8, 27.19], [-4.2, -2.46, 24.9], [-3.01, -1.21, 23.79], [-4.69, -0.8, 22.49], [-4.19, -2.46, 21.19], [-3.01, -1.16, 20.1], [-1.8, 0.03, 36.57], [-3.0, 9.59, 34.31], [-4.2, 8.35, 33.19], [-1.8, 0.04, 31.9], [-3.0, 9.59, 30.6], [-4.2, 8.35, 29.49], [-1.8, 0.03, 27.19], [-4.2, 8.35, 24.9], [-3.01, 9.6, 23.8], [-1.8, 0.04, 22.49], [-4.2, 8.37, 21.2], [-3.0, 9.62, 20.06], [-5.4, -3.71, 36.57], [-6.6, 5.85, 34.31], [-7.8, 4.6, 33.19], [-5.4, -3.71, 31.9], [-6.6, 5.85, 30.6], [-7.8, 4.61, 29.49], [-5.4, -3.71, 27.19], [-7.8, 4.6, 24.9], [-6.6, 5.85, 23.79], [-5.4, -3.72, 22.49], [-7.78, 4.6, 21.2], [-6.55, 5.85, 20.09], [-5.4, 7.1, 36.57], [-3.72, 6.68, 34.31], [-4.92, 5.44, 33.19], [-5.4, 7.1, 31.9], [-3.72, 6.68, 30.6], [-4.92, 5.44, 29.49], [-5.4, 7.1, 27.19], [-4.92, 5.44, 24.9], [-3.73, 6.69, 23.8], [-5.4, 7.11, 22.49], [-4.9, 5.45, 21.2], [-3.7, 6.73, 20.08], [-2.52, 7.93, 36.57], [-8.04, 0.03, 34.31], [-2.04, 6.27, 33.19], [-2.52, 7.93, 31.9], [-8.04, 0.03, 30.6], [-2.04, 6.27, 29.49], [-2.52, 7.93, 27.19], [-2.04, 6.27, 24.9], [-8.05, 0.03, 23.79], [-2.53, 7.94, 22.49], [-2.04, 6.26, 21.21], [-8.08, 0.02, 20.06], [-9.0, 3.36, 36.57], [-7.32, 2.94, 34.31], [-8.52, 1.7, 33.19], [-9.0, 3.36, 31.9], [-7.32, 2.94, 30.6], [-8.52, 1.7, 29.49], [-9.0, 3.36, 27.19], [-8.52, 1.69, 24.9], [-7.32, 2.94, 23.79], [-9.0, 3.36, 22.49], [-8.53, 1.69, 21.2], [-7.32, 2.93, 20.06], [-6.12, 4.19, 36.57], [-4.44, 3.77, 34.31], [-5.64, 2.53, 33.19], [-6.12, 4.19, 31.9], [-4.44, 3.78, 30.6], [-5.64, 2.53, 29.49], [-6.12, 4.19, 27.19], [-5.64, 2.53, 24.9], [-4.45, 3.77, 23.8], [-6.12, 4.19, 22.49], [-5.65, 2.53, 21.21], [-4.44, 3.77, 20.07]], "largest_force_eV_per_A": 0.017}, "run_times": ["structure search with the learned potential PET-MAD and D3 (248 atoms): 457 s on 16 vCPUs (AMD EPYC).", "r²SCAN+rVV10 relaxation of a slab in our DFT code, 7 runs (104 to 248 atoms): 43 to 676 s each on 16 vCPUs (AMD EPYC, Intel Xeon).", "r²SCAN+rVV10 single point of a slab in our DFT code, 3 runs (248 atoms): 272 to 354 s each on 60 vCPUs (AMD EPYC).", "r²SCAN+rVV10 single point of a slab in our DFT code, 4 runs (104 to 144 atoms): 26 to 197 s each on 16 vCPUs (AMD EPYC)."]}